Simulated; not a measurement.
{"formula": "Sr2ZnGe3", "space_group": "P6_3/mmc", "property": "plasma frequency and Fermi velocity", "method": {"name": "r²SCAN", "program": "The DFT code and BoltzTraP2 26.3.1", "known_error": "In our tests on 28 metals, its plasma frequencies missed the measured ones by 13% in the median and were mostly too high, most of all in the magnets Fe and FeSn, at 1.7 and 2.6 times the measured."}, "notes": ["BoltzTraP2 interpolated the bands from 15428 irreducible k-points. The sums over the Fermi surface are at 300 K, without spin–orbit coupling. The plasma frequency is Drude's, unscreened. All electrons are taken to have one mean free path λ, which isn't calculated. Correlations that make electrons heavier are left out."], "caution": "Some of these results are doubtful; see the notes after them.", "values": {"plasma_frequency_eV": 1.18, "rms_fermi_velocity_1e5_m_per_s": 3.81, "resistivity_times_mean_free_path_1e-16_ohm_m2": 149, "lowest_plasma_frequency_eV": 0.75, "highest_plasma_frequency_eV": 1.34, "resistivity_times_mean_free_path_along_best_axis_1e-16_ohm_m2": 119, "resistivity_times_mean_free_path_along_worst_axis_1e-16_ohm_m2": 305}, "structure": {"cell": {"a": 4.262, "c": 18.937}, "sites": [["Sr", "4e", 0, 0, 0.1312], ["Zn", "2c", "1/3", "2/3", 0.25], ["Ge", "2d", "1/3", "2/3", 0.75], ["Ge", "4f", "1/3", "2/3", 0.0249]], "relaxed_in": "r²SCAN", "starting_structure": "a calculated one, made by putting other elements into a structure from the Materials Project or the Crystallography Open Database and relaxing it with the learned potential PET-OMat"}, "ground_state": {"method": "r²SCAN", "program": "dft", "energy_above_hull_meV_per_atom": 3, "magnetic_order": "none"}, "notes_on_the_results": {"notes": ["The plasma frequency is 1.34 eV in the ab plane and 0.75 along c, with a root mean square of 1.18. On their own k-mesh, these sums have 0.091 states per eV and atom at the Fermi level.", "The resistivity times λ is 119 × 10⁻¹⁶ Ω m² in the ab plane and 305 along c, with a harmonic mean of 149.", "In this method it has few carriers, whose number rests on a slight overlap of the bands, so these figures are only rough.", "The remaining notes are on the crystal's structure and ground state.", "The ground state's bands, in r²SCAN, touch or overlap only slightly, and that functional can close a real gap."]}, "run_times": {"this_property": ["r²SCAN single point with band energies (12 atoms, 243 k-points, bands at 32 k-points): 18 s on 4 vCPUs (AMD EPYC).", "r²SCAN single point with band energies, 24 runs (12 atoms, 243 k-points): from 13 s (bands at 90 k-points) to 84 s (bands at 2,204 k-points) on 16 vCPUs (AMD EPYC), summing to 17 min.", "BoltzTraP2, band interpolation and Boltzmann transport, 6 runs (12 atoms, 7 bands): from 2 s (32 irreducible k-points) to 58 s (2,728 irreducible k-points) on 4 vCPUs (Intel Xeon), summing to 80 s.", "BoltzTraP2, band interpolation and Boltzmann transport, 2 runs (12 atoms, 7 bands): 6.2 min (7,425 irreducible k-points) and 27 min (15,428 irreducible k-points) on 32 vCPUs.", "Together these used 23 vCPU-hours."]}}